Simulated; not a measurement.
{"step": "Al(C2H5)Cl2* → Al(C2H5)Cl* + Cl*", "face": "Al₃Ta(110)", "about": "Part of a network of reactions for the thermal atomic layer deposition of Al3Ta on itself. The slab was cut from the crystal at rev-vdW-DF2's lattice (a = 3.846, c = 8.550 Å), and is 8.1 Å thick, with its lowest 57% of atoms held and Al outermost. In rev-vdW-DF2 it had the lowest surface energy of 23 endings of 9 low-index faces that aren't polar, each in its smallest cell, at chemical potentials midway between those of the film's equilibria with its two neighbouring solids. In rev-vdW-DF2's tests of this slab with Cl, CO and an adatom, a finer k-mesh than the energies' moved an energy of adsorption by up to 0.01 eV (0.7%), a wider cell (where the site was the same) by 0.01 eV (0.6%), and more held layers by 0.04 eV (2.3%), where the percentages are of those energies' mean size.", "method": "Plane-wave PAW DFT in our DFT code. rev-vdW-DF2 made the structures and vibrations, from starts that learned potentials proposed, and r²SCAN+rVV10, optB88-vdW and RPBE are single points on those structures. optB88-vdW is close kin to rev-vdW-DF2, so their agreement shows little, and RPBE has no dispersion, so it binds large fragments too weakly. A star marks what is adsorbed. Each fragment is alone in its cell on a clean face, where a film that grows is crowded and rough. Energies are electronic, with no zero-point energy unless they say so. The slab is Al66Ta18, with its lowest 48 atoms held, in a cell of 1.40 nm² by 27.5 Å, with a dipole correction. Its k-mesh is 2×2 shifted for structures and 3×3 for energies, which are extrapolated from a Gaussian smearing of 0.2 eV. Each energy had a search for lower electronic states. rev-vdW-DF2's also tested for a magnet, and the other methods have spin only where it found one. Wavenumbers are with the slab held still, so by the reduced mass the stretch of a bond to one of its atoms is too low, by up to about half where that atom is much the lighter. Reactants and products are each at their lowest found, and apart, from runs that aren't among those timed here. Free molecules and solids were relaxed in rev-vdW-DF2 too, in cells and meshes of their own, and each method has one cutoff for them and the slab. Atoms count as bonded within 1.22 times the sum of their covalent radii plus 0.1 Å, and hollows of different stacking aren't told apart.", "search": "The learned potential PET-MAD began 18 scans and 40 guesses with the bonds half made, and refined the lowest, which it also tried at 24 other places. Another learned potential climbed from 32 copies of the lowest tops. DFT tried 5 of the lowest paths, and a lower one may exist. Moves between sites and conformers are taken to be faster than the step. One calculator jumped between all these structures, which is the likely cause of any warning on its trajectory's energy.", "known_errors": ["Against 15 barriers of small molecules on Ru, Rh, Ir and NiAl, derived from measurements (three are those of functionals that match molecular beams, one of them RPBE), the mean absolute error was 0.41 eV (46% of the mean size) in rev-vdW-DF2, 0.50 (55%) in r²SCAN+rVV10, 0.35 (39%) in optB88-vdW and 0.16 (18%) in RPBE. On average rev-vdW-DF2 put the 7 from the gas 0.56 eV (77%) too low, the 5 splittings on the surface 0.29 eV (31%) too low and the 3 recombinations 0.28 eV (22%) too high. In rev-vdW-DF2, 29 differences between them of over 0.2 eV (0.87 on average) were 58% off, and 86% had the right sign. So rev-vdW-DF2 missed our pass mark (0.2 eV and 25%, with differences under 50% off and 85% right in sign). RPBE met it. Trends between faces are barely tested. No measured case had a halogen, a precursor or a large ligand, or was on Mo or a silicide.", "In all 26 whole reactions that were checked against tabulated enthalpies (of metal halides, carbonyls and RuO₄), all four methods put the way from the gaseous precursor to the film too far uphill, by a mean 1.6 to 1.9 eV a molecule (47% to 57% of the mean size). Their spread doesn't show this error, and how it's shared among the steps is unknown.", "A random 162 steps were searched again on PET-MAD alone, about three times as hard and from another seed. In rev-vdW-DF2 its top was over 0.1 eV lower (about 14% of a typical barrier) in 24, and that much higher in 11. Only 10 of the lower ones were converged saddles that lead to the products, and those were at most 0.5 eV lower.", "As a test of the program alone, VASP made r²SCAN+rVV10 single points on the same structures for 1099 steps of smaller fragments without spin. Its barriers differed from our DFT code's by a mean 0.004 eV (0.6% of their mean size), and by at most 0.03."], "outcome": "The top is a saddle that was converged on DFT's forces, with a negative curvature along its mode. DFT relaxations from its two sides gave the structures before and after it. Those could stop at 0.05 eV/Å, so either may be a shelf and no true minimum.", "top_above_the_reactants_eV": {"rev-vdW-DF2": 0.5, "r²SCAN+rVV10": 0.57, "optB88-vdW": 0.49, "RPBE": 0.37, "range": "0.20 eV, 41% of their mean size (0.08 eV without RPBE)"}, "top_above_the_free_molecule_eV": {"rev-vdW-DF2": -1.58, "r²SCAN+rVV10": -1.63, "optB88-vdW": -1.58, "RPBE": -0.71, "range": "0.92 eV, 67% of their mean size (0.05 eV without RPBE)", "signs": "agree"}, "reaction_energy_eV": {"rev-vdW-DF2": 0.47, "r²SCAN+rVV10": 0.53, "optB88-vdW": 0.49, "RPBE": 0.35, "range": "0.18 eV, 39% of their mean size (0.06 eV without RPBE)", "signs": "agree"}, "rates": {"about": "By transition-state theory, at kT/h over the highest in free energy of the top and the two sides, with no tunnelling, diffusion or count of equivalent paths. Where two fragments meet, a constant is per site, and is to be multiplied by both coverages. The adsorbate's atoms vibrate harmonically on a rigid slab, with imaginary modes and those under 50 cm⁻¹ raised to that, which understates the entropy of what is loosely bound.", "°C": [200, 300, 400], "forward": {"rev-vdW-DF2_zero_point_change_to_the_top_eV": -0.01, "rev-vdW-DF2_prefactor_over_the_top_at_300_°C_per_s": "1.3e+13", "log10_rate_constant_per_s": {"rev-vdW-DF2": [7.9, 8.9, 9.5], "r²SCAN+rVV10": [7.1, 8.2, 8.9], "optB88-vdW": [8.0, 8.9, 9.6], "RPBE": [9.2, 9.9, 10.4], "range": [2.1, 1.7, 1.5], "range_without_RPBE": [0.9, 0.7, 0.7]}}, "backward": {"rev-vdW-DF2_zero_point_change_to_the_top_eV": 0.0, "rev-vdW-DF2_prefactor_over_the_top_at_300_°C_per_s": "2.9e+12", "log10_rate_constant_per_s": {"rev-vdW-DF2": [12.2, 12.2, 12.3], "r²SCAN+rVV10": [12.1, 12.1, 12.2], "optB88-vdW": [12.5, 12.5, 12.5], "RPBE": [12.3, 12.3, 12.3], "range": [0.4, 0.4, 0.3], "range_without_RPBE": [0.4, 0.4, 0.3]}}, "from_the_gas": {"about": "Of an ideal gas that is trapped at every collision, and then either leaves or takes this step, on 15 sites a nm².", "collisions_per_site_and_s_at_10_Pa": [7200.0, 6500.0, 6000.0], "log10_chance_per_collision": {"rev-vdW-DF2": [0.0, 0.0, 0.0], "r²SCAN+rVV10": [0.0, 0.0, 0.0], "optB88-vdW": [0.0, 0.0, 0.0], "RPBE": [0.0, 0.0, -0.2], "range": [0.0, 0.0, 0.2], "range_without_RPBE": [0.0, 0.0, 0.0]}}}, "in_rev-vdW-DF2": {"apart": {"Al(C2H5)Cl2*": "Al to 4 Al and 1 Ta; Cl to 1 Al (×2)", "Al(C2H5)Cl*": "Al to 4 Al and 1 Ta; Cl to 1 Al", "Cl*": "Cl to 2 Al"}, "along_the_path": {"before": {"eV_against_the_top_on_the_structures_mesh": -0.49, "parting_Al1–Cl9_Å": 2.4, "bonded": "Al to 4 Al and 1 Ta; Cl to 1 Al (×2)"}, "top": {"eV_against_the_top_on_the_structures_mesh": 0.0, "parting_Al1–Cl9_Å": 5.32, "bonded": "Al to 4 Al and 1 Ta; Cl to 1 Al (×2)"}, "after": {"eV_against_the_top_on_the_structures_mesh": -0.1, "parting_Al1–Cl9_Å": 5.87, "bonded": "Al to 4 Al and 1 Ta; Cl to 2 Al; Cl to 1 Al"}}, "at_the_top": {"bonds_to_the_slab_Å": {"Al1–Ta(s)": [2.69], "Al1–Al(s)": [2.93, 2.96, 2.99, 3.06], "Cl9–Al(s)": [2.21], "Cl10–Al(s)": [2.4]}, "own_bonds_Å": {"Al1–C2": 1.98, "C2–C5": 1.54, "Al1–Cl10": 2.35}, "bader_charge_e": -1.11, "bader_charges_e": {"Al1": 1.3, "C2": -0.67, "C5": 0.03, "Cl9": -0.83, "Cl10": -0.87}, "work_function_eV": {"clean": 4.01, "with_it": 4.42}, "d_band_centre_of_the_bonded_atoms_when_clean_eV": 0.47, "largest_move_of_a_slab_atom_Å": 0.21, "wavenumbers_cm-1": "21i 45 50 53 61 73 97 140 172 200 230 263 271 310 583 607 895 930 966 1167 1205 1361 1387 1435 1451 2898 2912 2942 2969 2981", "structure_Å": "Al1 0.00 0.00 1.46; C2 0.98 -0.70 3.04; H3 1.20 -1.78 2.90; H4 0.30 -0.65 3.91; C5 2.28 0.06 3.32; H6 2.09 1.13 3.51; H7 2.99 0.00 2.48; H8 2.81 -0.33 4.21; Cl9 -4.70 -2.34 2.36; Cl10 -1.39 1.63 2.43; Ta(s) -0.10 -0.04 -1.22; Al(s) 1.29 -2.24 -0.05; Al(s) -1.52 2.13 0.09; Al(s) -1.47 -2.24 -0.02; Al(s) 1.31 2.14 -0.05; Al(s) -4.18 -2.19 0.21"}}, "notes": ["No barrier was sought between the gas and its adsorbed state."], "run_times": ["a search for a fragment's poses with the learned potential PET-MAD (94 atoms): 695 s on 16 vCPUs (AMD EPYC).", "a search for a step's saddles with the learned potential PET-MAD (94 atoms): 823 s on 16 vCPUs (AMD EPYC).", "rev-vdW-DF2 search for a saddle and its ends in our DFT code, with the learned potential PET-MAD choosing the steps, 2 runs (94 atoms): 1,023 to 2,370 s each on 16 vCPUs (AMD EPYC, Intel Xeon).", "rev-vdW-DF2 relaxation of a slab in our DFT code (84 atoms): 35 s on 16 vCPUs (AMD EPYC).", "rev-vdW-DF2 single point on a slab in our DFT code, with a search for lower electronic states, 3 runs (84 to 94 atoms): 17 to 603 s each on 16 vCPUs (AMD EPYC, Intel Xeon).", "r²SCAN+rVV10 single point on a slab in our DFT code, with a search for lower electronic states, 2 runs (84 to 94 atoms): 101 to 193 s each on 16 vCPUs (AMD EPYC).", "optB88-vdW single point on a slab in our DFT code, with a search for lower electronic states, 2 runs (84 to 94 atoms): 38 to 51 s each on 16 vCPUs (AMD EPYC).", "RPBE single point on a slab in our DFT code, with a search for lower electronic states, 2 runs (84 to 94 atoms): 43 to 56 s each on 16 vCPUs (AMD EPYC).", "searches for saddles and their ends with a learned potential, and not DFT (94 atoms): 18 s on one shared H100.", "rev-vdW-DF2 force constants of an adsorbate by finite differences in our DFT code, 2 runs (94 atoms): 568 to 573 s each on 16 vCPUs (AMD EPYC)."]}